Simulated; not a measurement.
{"formula": "Pd(IO3)2", "space_group": "Pbca", "property": "point defect", "of": {"defect": "interstitial Pd"}, "method": {"name": "r²SCAN+rVV10 supercell at one k-point, searched from several starting structures in PBEsol, relaxed in VASP, given its energies by single points in our DFT code, corrected for its size, and set against HSE06's band edges", "program": "VASP 6.6.1 for the supercells' structures, with our DFT code for their energies, our DFT code for the band edges and the permittivity, our DFT code for the search for higher spins, and pydefect 0.10.1 for the correction", "known_error": "This sort of defect wasn't checked systematically, but donors' levels deeper than 0.1 eV were 0.4 eV from measured ones on average, and anion vacancies' 0.6 eV; formation energies were 0.5 eV off for Schottky and Frenkel pairs, nearly all in halides, and a like calculation of neutral oxygen vacancies was 0.8 eV off. All those tests but the oxygen vacancies' had VASP's energies for the supercells, and not our DFT code's. For those energies the cells weren't relaxed again in our DFT code, which would usually change the energies only slightly. A capture's relaxation and emission peak are more sensitive to that."}, "notes": ["Charges from +4 to −2 were calculated, in a supercell of 144 atoms whose images lie 11.9 Å apart. There, at one mean-value k-point, away from Γ, VASP relaxed 14 defect structures with PBEsol, and then, with r²SCAN+rVV10, the best at each charge that the defect held. A relaxation stops, often at its first step in the second functional, once it is predicted to gain under 4 meV more in the first or 8 meV in the second, and that gain is counted. One that runs out of steps may have up to 50 meV left. The size correction (after Kumagai and Oba) uses a static permittivity of 8.5 to 9.7 by axis.", "By these energies the crystal can't form from I₂ and O₂ at 1000 K and 1 bar (−1.06 eV for I and −1.10 eV for O), so, of the growths that its competing phases allow, the one that needs the least of those gases is taken, whether or not it is the best. These energies put the crystal 7 meV per atom above its competing phases of other formulas, which is within the functional's error, so it is taken as level with them, which narrows the chemical potentials' range or fixes them. From its element at 0 K, whatever else that would form, it costs 0.90 eV less.", "Where Pd has a partly filled d or f shell, its levels are less sure, since r²SCAN misplaces such a shell.", "The remaining notes are on the crystal's structure and ground state.", "In our tests on compounds of Rh, Ir, Pd, Pt or Au with oxygen or a halogen, the gap in r²SCAN+rVV10 was typically 30 to 50% narrower than HSE06's, which may itself be too wide."], "structure": {"cell": {"a": 5.858, "b": 5.947, "c": 14.876}, "sites": [["Pd", "4a", 0, 0, 0], ["I", "8c", 0.0355, 0.076, 0.3482], ["O", "8c", 0.1178, 0.6764, 0.6054], ["O", "8c", 0.1849, -0.0138, 0.4495], ["O", "8c", 0.2429, 0.7216, 0.2853]], "relaxed_in": "r²SCAN+rVV10", "starting_structure": "a measured one from the Crystallography Open Database"}, "values": {"host_band_gap_eV": 2.85, "stable_charges": null, "transition_levels": [{"charges": "+2/+1", "above_valence_band_eV": null, "below_conduction_band_eV": null}, {"charges": "+1/0", "above_valence_band_eV": 1.65, "below_conduction_band_eV": 1.2}, {"charges": "0/-1", "above_valence_band_eV": 2.34, "below_conduction_band_eV": 0.51}], "formation_energy_with_fermi_level_at_valence_band_top_eV": {"+2": null, "+1": 1.27, "0": 2.92, "-1": 5.26}, "formation_energy_with_fermi_level_in_mid_gap_eV": 2.7, "growth_for_these_energies": {"chemical_potentials_from_elements_at_0_K_eV": {"Pd": -0.91}, "in_equilibrium_with": ["the phases into which the crystal would decompose, in its place", "solid I₂O₅ from the Materials Project", "solid PdO from the Materials Project", "solid Pd₂O₃ from OQMD"]}, "unpaired_electrons": {"+2": 0, "+1": 1, "0": 0, "-1": 1}, "capture_of_a_carrier": {"charge_before": 0, "captures": "hole", "zero_phonon_line_eV": 1.65, "relaxation_energy_eV": null, "mean_phonon_energy_meV": null, "huang_rhys_factor": null, "classical_barrier_to_nonradiative_capture_eV": null, "emission_peak_if_radiative_eV": null, "emission_width_at_300_K_eV": null}}, "ground_state": {"method": "r²SCAN+rVV10", "program": "our DFT code", "energy_above_hull_meV_per_atom": 7, "magnetic_order": "none"}, "notes_on_the_results": {"notes": ["Aligned by the mean electrostatic potential, HSE06's valence-band top lies 0.93 eV below r²SCAN+rVV10's, and its conduction-band bottom 0.60 eV above r²SCAN+rVV10's, whose gap is 1.33 eV with the supercell's settings. These values leave out spin–orbit coupling, which narrows the ground state's gap by 0.04 eV. Unless it is said below, a deep level stays put while those edges move, so its depth changes by that edge's shift.", "The formation energies and levels are from single points in our DFT code with r²SCAN+rVV10, at the same k-point, on the structures that VASP relaxed: the perfect cell's and the defect's at charges of +2, +1, 0, −1 and −2. The elements' energies are our DFT code's too, as the chemical potentials are. The structures, the spins, the orbitals that decide which states count and the relaxation that follows a capture are VASP's. So are r²SCAN's own gap and band edges above.", "At a charge of +2, it has 3 O at 2.00 to 2.14 Å. At a charge of +1, with one unpaired electron and 64% of the atoms' spin on one Pd, it has 4 O at 2.10 to 2.52 Å. At a charge of 0, it has 3 O at 2.14 to 2.47 Å and 1 I at 2.54 Å. At a charge of −1, with one unpaired electron and 40% of the atoms' spin on one Pd, it has 3 O at 2.13 to 2.46 Å and 1 I at 2.54 Å.", "Where a closed shell's last filled and first empty orbitals lay close in energy and were at least partly localised, our DFT code relaxed it in r²SCAN+rVV10 both without spin and as a triplet. For the charge of +2, where they lay 0.30 eV apart, the triplet lies 0.16 eV higher than the closed shell. For the charge of 0, where they lay 0.90 eV apart, the triplet lies 0.25 eV higher than the closed shell. For the charge of −2, where they lay 0.02 eV apart, the triplet was then relaxed in VASP too, and there it lies 0.66 eV lower than the closed shell once the spread carriers have moved with the band edges (0.06 eV lower before), and so takes its place. No state with opposed spins and no net moment was sought.", "At a charge of 0 the defect can capture a hole from the valence-band top, which frees 1.65 eV. The energy that the atoms then give to phonons is uncertain, since before they move the captured carrier may lie partly in a band, so it isn't given, and nor is what follows from it. Any error in HSE06's gap passes into these energies. Transitions within Pd's own d or f shells weren't calculated.", "This method gives each carrier all of its band edge's move from r²SCAN to HSE06, or none of it, though a carrier may really take a part. Carriers that several atoms near the defect share are given none, which may leave the calculated state too low at a charge of +2. Carriers in a wide orbital are given all of it, which raises the calculated state by 0.6 eV at a charge of −2, and may be too much. So the energy at a charge of +2 or −2 turns on that, and isn't settled. That leaves the list of stable charges and the level (+2/+1) unsettled.", "These numbers aren't settled, and are only for information. The charges that came out stable are +2, +1, 0 and −1. With the Fermi level at the valence-band top, the formation energy came out at 0.55 eV at a charge of +2 and 8.48 eV at −2. Counted from the valence-band top, the runs put the level (+2/+1) at 0.72 eV.", "The level (0/−1) lies inside r²SCAN's own conduction band, and would leave the gap if it moved with that edge to HSE06's. Each charge's spin was chosen at a k-point that splits degenerate levels, and in PBEsol unless another came close there or a triplet was run as above, so a higher one may be the true one. Only its likeliest places were calculated, so a lower one may have been missed. Only the nearest neighbours are listed, so longer bonds may be left out. In such a compound of Pd, HSE06's gap may be too wide as well as too narrow, and the levels' depths err with it. The edges' error also passes into the formation energies of charged states, and of those with a shallow or localised carrier."]}, "run_times": {"this_property": ["Our DFT code, r²SCAN single point (36 atoms, 18 k-points): 19 s on 4 vCPUs (AMD EPYC).", "Our DFT code, r²SCAN single point (36 atoms, 80 k-points): 33 s on 16 vCPUs (Intel Xeon).", "Our DFT code, r²SCAN single point with band energies, 3 runs (36 atoms, 18 k-points): from 10 s (bands at 10 k-points) to 27 s (bands at 50 k-points) on 16 vCPUs, summing to 51 s.", "Our DFT code, HSE06 single point with band energies (36 atoms, 36 k-points, bands at 4 k-points): 7.5 min on 32 vCPUs (Intel Xeon).", "Our DFT code, r²SCAN single point with band energies (36 atoms, 36 k-points, bands at 4 k-points): 29 s on 16 vCPUs (Intel Xeon).", "Our DFT code, r²SCAN DFPT Γ-point phonons, permittivity and Born charges with their ground state (36 atoms, 32 k-points, further k-points of its own for the field's response): 3.0 min on 16 vCPUs (AMD EPYC).", "pydefect, finite-size charge corrections, 20 runs: 2 to 4 s each on 4 vCPUs, summing to 60 s.", "Our DFT code, r²SCAN+rVV10 relaxation of a supercell's atoms, to compare its spins, 3 runs (145 atoms, 1 k-point): from 5.0 min (3 steps) to 18 min (9 steps) on 4 vCPUs (Intel Xeon), summing to 36 min.", "Our DFT code, r²SCAN+rVV10 relaxation of a supercell's atoms, to compare its spins, 3 runs (145 atoms, 1 k-point, spin-polarised): from 8.2 min (11 steps) to 22 min (9 steps) on 16 vCPUs (Intel Xeon), summing to 48 min.", "Our DFT code, r²SCAN+rVV10 single point, 6 runs (1 k-point): from 1.9 min (145 atoms) to 5.1 min (145 atoms, spin-polarised, charged cell) on 4 vCPUs (Intel Xeon), summing to 18 min.", "Our DFT code, r²SCAN+rVV10 single point with band energies (36 atoms, 36 k-points, bands at 4 k-points): 50 s on 4 vCPUs (Intel Xeon).", "Its runs, timed or not, include those on the perfect crystal, and any on an element, but not those behind its hull of competing phases."]}}